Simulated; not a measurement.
{"formula": "Sr4Nb2O9", "space_group": "P6_3/m", "property": "lattice thermal conductivity", "of": {"temperature_K": 300}, "method": {"name": "harmonic phonons by finite displacements in r²SCAN", "program": "Our DFT code for the forces and phonopy 4.13 for the interpolation, with our own scripts for the force constants and sums", "known_error": "In our tests of r²SCAN, 11 of 136 crystals with a measured structure had an imaginary mode, and in 7 crystals whose lowest mode was at 20i to 73i cm⁻¹, VASP's lay within 9 cm⁻¹ of it."}, "notes": ["The remaining notes are on the crystal's structure and ground state.", "In a wide-gap oxide of Ti, V, Nb, Ta, Mo or W, the gap in r²SCAN is typically 0 to 15% below the measured edge of absorption, by our tests."], "caution": "Some of these results are doubtful; see the notes after them.", "structure": {"cell": {"a": 5.883, "c": 15.692}, "sites": [["Sr", "2a", 0, 0, 0.25], ["Sr", "2b", 0, 0, 0], ["Sr", "4f", "1/3", "2/3", 0.1389], ["Nb", "4f", "1/3", "2/3", 0.6542], ["O", "6h", 0.448, 0.0374, 0.25], ["O", "12i", 0.0826, 0.3501, 0.6032]], "relaxed_in": "r²SCAN", "starting_structure": "a calculated one from the Materials Project"}, "values": {"conductivity_W_per_m_K": null}, "ground_state": {"method": "r²SCAN", "program": "our DFT code", "energy_above_hull_meV_per_atom": 0, "magnetic_order": "none"}, "notes_on_the_results": {"notes": ["No conductivity was calculated, since the Boltzmann equation needs every phonon to be real.", "There are imaginary modes at 1 of the 5 wavevectors that were calculated. The lowest calculated mode is 29i cm⁻¹ at K. It has 73% of its kinetic energy on Sr and 20% on O. Sr moves furthest. So the crystal would distort at 0 K, unless zero-point motion prevents it. Heat can make such a structure stable, which harmonic phonons can't show.", "The remaining notes are on the crystal's structure and ground state.", "The crystal's relaxation began in space group P-1 with 30 atoms in the primitive cell, and ended within 0.03 Å of the higher symmetry of space group P6_3/m."]}, "run_times": {"this_property": ["Our DFT code, r²SCAN single point, 2 runs (30 atoms): 15 s (32 k-points) and 30 s (54 k-points) on 4 vCPUs (AMD EPYC).", "Our DFT code, r²SCAN single point, 93 runs: from 10 s (30 atoms, 32 k-points) to 70 s (90 atoms, 18 k-points) on 16 vCPUs, summing to 49 min.", "Our DFT code, r²SCAN DFPT permittivity and Born charges with their ground state (30 atoms, 24 k-points, further k-points of its own for the field's response): 42 s on 16 vCPUs (AMD EPYC).", "phonopy, phonon spectrum and thermal properties from given force constants (30 atoms): 9 s on 4 vCPUs (AMD EPYC).", "phonopy, phonon density of states from given force constants (30 atoms): 5 s on 4 vCPUs (AMD EPYC).", "Together these used 13 vCPU-hours."]}}